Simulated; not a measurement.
{"formula": "CaLu2O4", "space_group": "Fd-3m", "property": "quasiparticle band gap", "method": {"name": "G₀W₀ from r²SCAN with the DFT code's correction for the incomplete basis and the self-energy's off-diagonal terms, without phonons or spin–orbit coupling, but for the values that name the coupling", "program": "The DFT code, with the basis correction and the off-diagonal terms from", "known_error": "In our tests on 3 compounds of Lu, G₀W₀ from r²SCAN with the basis correction and the self-energy's diagonal alone was 0.5 eV (8%) wider than the one measured band gap, of 5.79 eV. It lay from 0 to 0.12 eV below the 2 measured optical gaps, which excitons can lower, and differed from them by 4% in the median. Spin–orbit coupling was included in 2 of those tests. This record also has the off-diagonal terms, which usually narrow the gaps of Lu's oxides. With them and with spin–orbit coupling, in one compound of Lu, G₀W₀ from r²SCAN was 0.1 eV (1%) wider than the one measured band gap, of 5.79 eV."}, "notes": ["For the gap with spin–orbit coupling, each band edge is moved as the coupling moves it in r²SCAN.", "r²SCAN puts lutetium's filled 4f level too high, so the change that the coupling makes there may be far too large.", "Excitons absorb light below this gap: by some tens of meV in a covalent semiconductor, by up to several tenths of an eV in an oxide, and by 1 to 4 eV where molecular ions or separate groups, such as NO₂⁻ or VO₄³⁻, hold them."], "values": {"band_gap_eV": 6.2, "gap_type": "indirect", "valence_top_at": "X", "conduction_bottom_at": "Γ", "least_direct_gap_eV": 6.31, "least_direct_gap_at": "Γ", "numerical_error_eV": 0.25, "quasiparticle_weight_at_valence_top": 0.77, "quasiparticle_weight_at_conduction_bottom": 0.85, "gap_between_the_same_states_in_r²SCAN_eV": 4.24, "gap_between_the_same_states_with_bare_exchange_eV": null, "band_gap_with_spin_orbit_eV": 6.01, "gap_type_with_spin_orbit": "direct, or nearly so", "valence_top_with_spin_orbit_at": "Γ", "least_direct_gap_with_spin_orbit_eV": 6.01}, "structure": {"origin_choice": 2, "cell": {"a": 9.426}, "sites": [["Ca", "8a", 0.125, 0.125, 0.125], ["Lu", "16d", 0.5, 0.5, 0.5], ["O", "32e", 0.2638, 0.2638, 0.2638]], "relaxed_in": "r²SCAN", "starting_structure": "a calculated one from the Open Quantum Materials Database"}, "ground_state": {"method": "r²SCAN", "program": "dft", "energy_above_hull_meV_per_atom": 36, "band_gap_eV": 4.24, "magnetic_order": "none"}, "notes_on_the_results": {"notes": ["On 27 k-points, with the screening and the empty bands cut off at 100 eV, G₀W₀'s gap is an unconverged 6.03 eV between the two states that form the edges with the basis correction, but before the bands mix. Extrapolating the mesh, from 16 and 27 points, changes that by 0.00 eV. The DFT code's own correction for the incomplete basis, taken from two further runs on that finer mesh, one without it and one with it and with the program's own choice of bands and screening cutoff, changes it by +0.56 eV. The self-energy's off-diagonal terms, which let the bands mix, are from one more run on that mesh, and change the gap by −0.39 eV. An edge lies between the mesh's points, where the correction is interpolated. The numerical error is about ±0.25 eV, mostly from the basis. The basis's share of that error isn't measured for this crystal, but is taken as 40% of the correction, and at least 0.25 eV. That of the mixing isn't estimated, and is left out.", "An edge lies at a k-point that only the coarser mesh has, so the gap with bare exchange isn't given.", "Where r²SCAN mixes Lu's filled 4f levels into the valence top, the off-diagonal terms can undo part of that and raise the top, though no second code has checked by how much.", "The weights Z, the gaps between the same states and any remark on the bands' order are for the states before they mix.", "The compact f levels of Lu converge very slowly with the basis in GW, so where they form a band edge, the gap rests on the DFT code's correction for that basis, and may be off by a few tenths of an eV. Its accuracy isn't established for Lu, where the error may be larger.", "The quasiparticle equation is linearised, but for the off-diagonal terms' effect, which is the difference between its roots with and without them. The weights Z are from the runs without the basis correction.", "The DFT code gives the quasiparticle levels and their correction for the basis, and our own scripts extrapolate them in k-points and interpolate them onto a denser mesh of k-points."]}, "run_times": {"this_property": ["G₀W₀@r²SCAN quasiparticle energies with their ground state, 2 runs (14 atoms, 559 bands, 100 eV screening cutoff): 25 s (16 k-points) and 39 s (3×3×3 k-mesh) on 4 vCPUs (AMD EPYC).", "r²SCAN single point with band energies (14 atoms, 4×4×4 k-mesh, bands at 4 k-points): 8 s on 4 vCPUs (AMD EPYC).", "G₀W₀@r²SCAN quasiparticle energies without the basis correction, with their ground state (14 atoms, 3×3×3 k-mesh, 559 bands, 100 eV screening cutoff): 39 s on 4 vCPUs (Intel Xeon).", "G₀W₀@r²SCAN quasiparticle energies with the basis correction, with their ground state (14 atoms, 3×3×3 k-mesh, 412 bands, 101 eV screening cutoff): 44 s on 4 vCPUs (Intel Xeon).", "G₀W₀@r²SCAN quasiparticle energies with the basis correction and off-diagonal terms, with their ground state (14 atoms, 3×3×3 k-mesh, 412 bands, 101 eV screening cutoff): 65 s on 4 vCPUs (Intel Xeon).", "r²SCAN+SOC single point with band energies (14 atoms, 4×4×4 k-mesh, with a search for the band edges over many further k-points): 15 s on 16 vCPUs (AMD EPYC).", "Together these used 19 vCPU-minutes."]}}